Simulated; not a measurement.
{"formula": "Ba2ErBiO6", "space_group": "C2/m", "property": "effective masses", "method": {"name": "r²SCAN without spin–orbit coupling or phonons, as the bare bands' conductivity masses, averaged over each edge's carriers at 300 K", "program": "Our DFT code and BoltzTraP2 26.3.1", "known_error": "We have no test with 4f electrons in the core, and in our tests against HSE06 with spin–orbit coupling, r²SCAN's mean masses were 8% off for the electrons of 12 semiconductors and 13% off for the holes of nine, which were mostly too light."}, "notes": ["A carrier's mass is the harmonic mean over directions.", "The distance to the next band is the least at one k-point, among the states within 0.1 eV of the edge.", "Spin–orbit coupling on its heavy atoms can change the masses markedly.", "Real 4f levels, which are left out, can lie within the gap, and then take the place of a band edge.", "Coordinates of k are in the reciprocal axes of the conventional cell.", "The remaining notes are on the crystal's structure and ground state.", "Er is calculated as trivalent, with its 4f electrons held in the core, so their moment and levels are left out. Its PAW file is pslibrary's, regenerated with an added f projector that was set by agreement with VASP.", "The gap in r²SCAN is usually too narrow, but the 4f levels that are left out, above all Pr's and Tb's, can really lie inside a wide gap, and make the real one narrower still.", "The ground state's values with spin–orbit coupling are our DFT code's without it, plus the changes that VASP finds in r²SCAN, since our DFT code can't add it with our PAW files that hold 4f electrons in the core."], "caution": "Some of these results are doubtful; see the notes after them.", "structure": {"cell": {"a": 10.467, "b": 6.043, "c": 6.07, "beta": 125.38}, "sites": [["Ba", "4i", 0.2496, 0, 0.7478], ["Er", "2a", 0, 0, 0], ["Bi", "2d", 0, 0.5, 0.5], ["O", "4i", 0.2562, 0, 0.2102], ["O", "8j", 0.024, 0.2554, 0.2807]], "relaxed_in": "r²SCAN", "starting_structure": "a calculated one, made by putting other elements into a structure from the Materials Project or the Crystallography Open Database and relaxing it with the learned potential PET-OMat"}, "values": {"electron_mass_mₑ": 0.46, "electron_masses_by_direction_mₑ": {"along b": 0.44, "at 3° from c": 0.46, "at 3° from the normal to the bc plane": 0.49}, "electron_density_of_states_mass_mₑ": 0.55, "effective_density_of_conduction_states_at_300_K_per_cm3": 1e+19, "conduction_bottom_at": "Γ", "distance_to_the_next_conduction_band_eV": 2.81, "hole_mass_mₑ": 2.5, "hole_masses_by_direction_mₑ": {"along b": 2.3, "along c": 2.3, "normal to the bc plane": 3.1}, "hole_density_of_states_mass_mₑ": 10, "effective_density_of_valence_states_at_300_K_per_cm3": 8e+20, "valence_top_at": "zone-boundary point k = (1, 0, 0)", "distance_to_the_next_valence_band_eV": 0.0}, "ground_state": {"method": "r²SCAN", "program": "our DFT code", "energy_above_hull_meV_per_atom": 0, "magnetic_order_without_4f_moments": "none"}, "notes_on_the_results": {"notes": ["HSE06 puts the valence top at zone-boundary point k = (0.5, 0.5, −0.5), so the holes' masses may differ from these.", "A check of the slopes at some points suggests that the interpolation makes the holes about 7% too light."]}, "run_times": {"this_property": ["Our DFT code, r²SCAN single point with band energies, 2 runs (10 atoms, 4×4×4 k-mesh): 9 s (bands at 1 k-point) and 20 s (bands at 100 k-points) on 4 vCPUs (Intel Xeon).", "Our DFT code, r²SCAN single point with band energies, 4 runs (10 atoms, 4×4×4 k-mesh): from 11 s (bands at 320 k-points) to 35 s (bands at 264 k-points) on 16 vCPUs (Intel Xeon), summing to 69 s.", "BoltzTraP2, band interpolation and Boltzmann transport (10 atoms, 7 bands, 610 irreducible k-points): 8 s on 4 vCPUs (AMD EPYC).", "Together these used 21 vCPU-minutes."]}}